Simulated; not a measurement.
{"formula": "La3Y2Rh2", "space_group": "C2/m", "property": "relaxed structure and formation energy", "method": {"name": "r²SCAN", "program": "dft", "known_error": "On alloys and other crystals with few anions or none in our tests, it missed measured formation enthalpies by 0.05 eV per atom and volumes by 1.5% on average. Its competing phases and elements may have used any of our builds. Put on one zero, their energies agreed within 0.13 meV per atom in nine of ten, but about one magnetic run in fifty ended in another state."}, "notes": ["A learned potential took the relaxation's first steps, and DFT finished it. No distortion of lower symmetry was looked for, except any that an order of spins or orbitals brings, so the crystal may be unstable against one.", "The hull is built from a list of measured and predicted phases of these elements, in the same method. Most of those were relaxed by a learned potential and then loosely by DFT, which in a few left the potential's cell as it was.", "In our tests the cohesive energies of 22 transition metals missed by 0.4 eV per atom on average, and a compound carries its elements' errors in proportion.", "The states at the Fermi level are averaged over about 0.1 eV.", "A label such as La1 counts that element's sites, in the structure's order.", "The formation energy is relative to double hcp La, hcp Y (ferromagnetic in r²SCAN, unlike the real metal; the moments lower that metal by about 40 meV per Y atom) and fcc Rh.", "Our list of phases has no other structure of this formula, so none was compared."], "values": {"formation_energy_eV_per_atom": -0.508, "energy_above_hull_meV_per_atom": 53, "cohesive_energy_eV_per_atom": 4.92, "band_gap_eV": 0.0, "states_at_fermi_level_per_eV_per_atom": 0.89, "unenhanced_sommerfeld_coefficient_mJ_per_K2_per_mol_of_atoms": 2.1, "density_g_per_cm3": 6.53, "volume_Å3_per_atom": 29.06, "magnetic_order": "none", "dimensions_of_bonding": 3, "is_polar": false, "nearest_neighbours_Å": {"Y–Rh": 2.82, "La–Rh": 2.91}, "neighbours": {"La1": "4 Rh at 3.15 Å, 4 La (2 at 3.52 and 2 at 3.93 Å) and 6 Y (2 at 3.63 and 4 at 3.88 Å)", "La2": "3 Rh (2 at 2.91 and 1 at 2.98 Å), 6 La at 3.52 to 3.93 Å and 4 Y (2 at 3.84 and 2 at 3.86 Å)", "Y": "2 Rh at 2.82 Å (88° apart), 7 La at 3.63 to 3.88 Å and 2 Y at 3.69 Å", "Rh": "2 Y at 2.82 Å and 5 La (2 at 2.91, 1 at 2.98 and 2 at 3.15 Å)"}, "shortest_distances_of_other_pairs_Å": {"Rh–Rh": 3.93}, "lowest_mixture_of_other_formulas": [{"formula": "La7Rh3", "space_group": "P6_3mc", "share_of_atoms": 0.571, "formation_energy_eV_per_atom": -0.572, "structure_is_from": "the Materials Project"}, {"formula": "Y5Rh2", "space_group": "C2/c", "share_of_atoms": 0.4, "formation_energy_eV_per_atom": -0.586, "structure_is_by_analogy": true}, {"formula": "La", "share_of_atoms": 0.029}], "energy_above_that_mixture_meV_per_atom": 53}, "structure": {"cell": {"a": 12.471, "b": 3.93, "c": 9.207, "beta": 115.63}, "sites": [["La", "2a", 0, 0, 0], ["La", "4i", 0.1114, 0, 0.4223], ["Y", "4i", 0.3224, 0, 0.1871], ["Rh", "4i", 0.314, 0, 0.7489]], "relaxed_in": "r²SCAN", "before_relaxation": {"source": "a calculated one from the Alexandria database", "space_group": "C2/m", "cell": {"a": 12.448, "b": 3.956, "c": 9.12, "beta": 115.63}, "sites": [["La", "2a", 0, 0, 0], ["La", "4i", 0.1121, 0, 0.4261], ["Y", "4i", 0.3256, 0, 0.1851], ["Rh", "4i", 0.3158, 0, 0.7534]]}}, "notes_on_the_results": {"notes": ["No lower state came from starting with parallel or opposed spins."]}, "run_times": {"relaxation_and_ground_state": ["The learned potential PET-MAD, first guess at the structure, which DFT may not use (7 atoms): 19 s on 4 vCPUs (Intel Xeon).", "r²SCAN single point, 16 runs (7 atoms): from 13 s (144 k-points, light settings) to 36 s (144 k-points, spin-polarised, light settings) on 4 vCPUs (AMD EPYC), summing to 6.4 min.", "r²SCAN single point, 4 runs: from 9 s (7 atoms, 432 k-points) to 32 s (14 atoms, 96 k-points, spin-polarised, light settings) on 16 vCPUs (AMD EPYC), summing to 78 s.", "r²SCAN relaxation (7 atoms, 225 k-points, 6 steps): 12 s on 16 vCPUs (AMD EPYC).", "r²SCAN single point with band energies (7 atoms, 240 k-points, bands at 314 k-points): 14 s on 16 vCPUs (AMD EPYC).", "Together these used 55 vCPU-minutes."]}}